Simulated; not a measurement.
{"material": "amorphous SiO₂/largely crystalline HfO₂ with an oxide layer of 75% Ga and 25% Sm", "family": "dipole layers between amorphous silica and largely crystalline hafnia", "design": {"dopant": "Ga", "codopant": "Sm", "share": 25}, "added_cations_1e14_per_cm2": {"Ga": 5.44, "Sm": 1.81}, "method": "Learned potentials made this structure. NEP89 quenched the two films, and PET-MAD relaxed them, and then, with every mass set to 25 u, melted the middle of the stack at 5000 K, held it at 3200 K for 4.5 ps, cooled it to 1400 K in 9 ps and then to 100 K, and relaxed it. r²SCAN in our DFT code at 500 eV (PAW, Γ point, dipole correction) then relaxed it for up to 12 steps, towards 0.12 eV/Å. Atoms tagged 0 stayed where the potentials put them, and those tagged 2 moved as one body. The undoped stacks' and crystalline oxides' values were calculated beforehand in our DFT code, with the same PAW files. A threshold shift is the vacuum step of a blank, which is the same stack with a layer of HfO₂, less this stack's. The learned potential is poor for open 4f shells, so it melted Y in place of Sm, and only the DFT relaxation tells the two apart. There Sm is trivalent, with its 4f electrons held in the core, so their levels are left out of the gap.", "check_against_measurements": "This method missed its check: for six elements, differences between mean shifts were 0.32 V off, where 0.25 was allowed and predicting no change gives 0.44. That supports a large change's direction, and not its size. The other quantities are unchecked. No measured shift was compared for Ga. No measured shift was compared for Sm.", "limits": "There is no silicon channel, gate metal or fixed charge, and the layer was put at the interface by hand. The potentials have no explicit long-range electrostatics. PET-MAD's energies favour large dipoles more than r²SCAN's do, so it probably exaggerates differences between layers. The slab's free faces can set its gap. The melt's height is fixed by an assumed volume for each oxide, which the added thickness mostly repeats.", "note": "This is one small glass. Its step scatters from glass to glass by 0.6 to 1.2 V, depending on the layer, so only the mean of many is a prediction. A state's shares are as our DFT code divides it among the atoms, and another division would give other shares.", "caution": "Some of these results are doubtful; see the notes after them.", "zero_of_the_shifts": "The blank only adds HfO₂ to HfO₂, which should shift nothing, yet its vacuum step lies 0.26 ± 0.05 V from that of the stack with no layer, for an unknown cause. So the zero of these shifts is unsure by about that much, and those from the blank were mostly more negative than the measured ones. This layer's mean shift is negative from the blank and positive from the stack with no layer, so the calculation doesn't show which way it moves a threshold.", "threshold_shift_of_all_cells_V": {"mean": -0.118, "standard_error": 0.086, "cells": 127, "mean_from_the_stack_with_no_layer": 0.145}, "r2SCAN": {"vacuum_step_hafnia_less_silica_eV": -2.045, "slab_gap_eV": 3.582, "highest_filled_state_shares": {"Si": 0.03, "O": 0.95, "Hf": 0.0, "Ga": 0.0, "Sm": 0.01}, "lowest_empty_state_shares": {"Si": 0.01, "O": 0.47, "Hf": 0.43, "Ga": 0.09, "Sm": 0.01}, "threshold_shift_V": 0.627, "largest_force_left_eV_per_angstrom": 0.08, "dopants": {"Ga": {"effective_coordination_number": 4.16, "oxygen_bond_angstrom": 1.89, "share_of_its_oxygens_on_Si": 0.38, "share_of_its_oxygens_on_Hf": 0.57}, "Sm": {"effective_coordination_number": 4.54, "oxygen_bond_angstrom": 2.284, "share_of_its_oxygens_on_Si": 0.67, "share_of_its_oxygens_on_Hf": 0.11}}, "Si_O_Si_bridges": 42, "oxygens_on_one_Si": 12, "O_O_bonds": 0}, "structure_from_the_learned_potentials": {"cell_angstrom": [10.5, 10.5, 29.0], "elements": "Si O O Si Si Si Si O O Si Si O Si O O O O O O Si O O Si O O O O Si O Si O Si O O O O O O Si O O O Si O Si O Si Si O Si O Si Si O O Si O O O O O O O Si O Si O O O O O O O O O Hf Hf Hf O O O Hf O Hf O Hf O Hf Hf Hf O O O Hf O O Hf Hf O O Hf Hf O O O Hf O O Hf O O Hf O O O O O Hf Hf O O Hf O O Hf O O Hf Hf O O O O O O O O O O O Hf O O O O O O Ga O O O Sm O O Ga O Ga Sm Ga Ga O O Ga O", "tags": "00011000001101010111011001100101111101110100111110001101111001001010101012121222221222212211211211212121112211121121212211221222211121121121112211111111111111111111", "positions_angstrom": [[0.76, 0.581, 6.039], [4.452, 4.374, 8.205], [8.65, 3.185, 6.928], [3.298, 1.219, 13.987], [9.162, 4.44, 10.728], [4.683, 7.5, 6.738], [5.706, 1.906, 6.131], [0.191, 9.733, 6.745], [2.17, 0.05, 5.386], [8.631, 1.666, 6.339], [8.284, 7.311, 10.68], [3.794, 7.756, 10.84], [9.533, 9.768, 7.888], [8.527, 1.027, 16.031], [4.379, 6.017, 6.125], [0.05, 4.303, 11.542], [1.183, 1.844, 6.964], [1.398, 3.687, 13.681], [7.468, 6.504, 17.772], [0.845, 10.114, 13.148], [5.341, 3.475, 5.866], [5.866, 10.28, 9.61], [8.319, 1.996, 12.229], [3.704, 10.429, 7.641], [3.813, 7.754, 8.094], [5.465, 9.661, 12.232], [9.827, 7.783, 10.548], [9.352, 4.511, 7.532], [2.787, 3.875, 6.228], [1.783, 4.906, 14.728], [4.206, 8.718, 5.748], [7.297, 1.335, 15.011], [10.184, 10.032, 9.318], [8.437, 5.813, 11.286], [6.7, 10.472, 14.464], [0.817, 9.838, 11.554], [7.197, 1.58, 5.588], [7.522, 8.568, 11.43], [3.239, 4.36, 9.308], [8.154, 3.231, 11.168], [8.646, 0.603, 7.581], [3.805, 3.737, 10.699], [1.56, 3.396, 7.175], [2.054, 3.38, 8.721], [3.03, 7.424, 9.493], [3.433, 4.962, 15.109], [0.411, 8.96, 10.265], [3.357, 2.224, 11.137], [1.647, 8.296, 9.489], [7.62, 7.162, 7.887], [9.89, 1.242, 5.345], [4.726, 0.668, 8.671], [6.538, 10.0, 11.106], [3.984, 1.704, 12.559], [8.622, 8.436, 7.884], [0.693, 3.045, 12.348], [7.287, 6.987, 9.434], [3.81, 1.294, 9.873], [3.53, 2.261, 15.166], [9.582, 4.357, 9.128], [0.354, 4.46, 6.896], [0.129, 8.682, 16.19], [4.675, 0.869, 5.411], [4.265, 4.461, 6.58], [9.95, 1.967, 12.513], [3.661, 10.243, 6.016], [2.638, 5.84, 9.462], [8.454, 5.859, 7.303], [1.654, 8.798, 13.688], [5.608, 1.663, 7.748], [7.617, 0.683, 11.521], [6.298, 7.531, 7.0], [9.99, 6.823, 17.858], [6.598, 1.522, 23.652], [7.69, 8.553, 19.298], [5.16, 1.521, 22.126], [6.074, 1.625, 18.028], [10.416, 5.017, 22.122], [6.272, 10.27, 21.84], [9.043, 5.015, 23.59], [3.746, 6.777, 21.647], [10.41, 1.521, 22.123], [10.082, 3.354, 18.014], [5.158, 8.522, 22.132], [3.744, 10.274, 21.644], [7.746, 10.27, 23.224], [9.005, 3.261, 21.639], [3.421, 6.772, 19.567], [7.748, 6.769, 23.225], [7.749, 3.266, 23.222], [1.745, 0.896, 13.561], [2.357, 8.574, 19.798], [3.787, 8.526, 23.604], [0.97, 4.997, 18.088], [4.605, 8.025, 16.316], [8.998, 6.771, 21.64], [3.606, 10.198, 19.45], [8.953, 10.191, 19.593], [1.346, 8.522, 23.651], [10.146, 5.078, 19.904], [2.496, 6.771, 23.229], [8.835, 3.396, 19.549], [6.281, 3.269, 21.831], [9.984, 1.601, 19.98], [9.086, 7.207, 14.635], [3.444, 3.231, 19.504], [1.032, 3.269, 21.831], [6.604, 5.017, 23.652], [0.82, 1.71, 18.083], [7.405, 8.596, 16.355], [0.935, 4.898, 16.092], [2.497, 3.269, 23.226], [7.603, 5.102, 19.875], [2.352, 1.35, 19.498], [1.025, 6.771, 21.838], [4.945, 8.619, 19.889], [1.023, 10.272, 21.838], [8.739, 6.751, 19.524], [2.493, 10.272, 23.228], [9.039, 8.521, 23.595], [2.088, 6.789, 17.957], [6.112, 8.278, 17.944], [3.788, 1.522, 23.601], [3.754, 3.268, 21.643], [6.161, 4.956, 18.343], [6.273, 6.772, 21.841], [1.352, 5.018, 23.652], [10.41, 8.522, 22.124], [5.164, 5.018, 22.128], [2.373, 5.016, 19.728], [1.537, 6.339, 14.025], [10.184, 8.392, 19.972], [8.995, 10.272, 21.638], [4.9, 4.818, 19.998], [4.9, 1.525, 19.836], [6.599, 8.52, 23.655], [2.559, 9.771, 17.594], [7.492, 0.827, 19.075], [1.346, 1.524, 23.653], [7.295, 3.245, 18.25], [0.966, 8.485, 18.212], [3.832, 10.247, 14.536], [3.792, 5.02, 23.597], [9.038, 1.516, 23.597], [4.722, 3.282, 17.844], [5.33, 7.222, 13.89], [5.089, 10.258, 17.696], [4.723, 6.376, 15.403], [5.731, 5.015, 16.178], [0.889, 1.183, 16.237], [2.117, 3.312, 17.949], [3.829, 8.412, 12.823], [7.651, 2.269, 13.693], [4.962, 6.642, 18.302], [10.066, 0.062, 15.736], [6.16, 2.102, 15.965], [3.84, 9.695, 16.272], [7.161, 8.549, 13.984], [0.413, 7.667, 14.558], [8.807, 7.396, 16.465], [10.34, 10.274, 18.183], [9.92, 10.04, 13.916], [4.648, 3.494, 15.867], [1.759, 2.317, 11.361]]}, "structure_after_r2SCAN": {"cell_angstrom": [10.5, 10.5, 29.0], "elements": "Si O O Si Si Si Si O O Si Si O Si O O O O O O Si O O Si O O O O Si O Si O Si O O O O O O Si O O O Si O Si O Si Si O Si O Si Si O O Si O O O O O O O Si O Si O O O O O O O O O Hf Hf Hf O O O Hf O Hf O Hf O Hf Hf Hf O O O Hf O O Hf Hf O O Hf Hf O O O Hf O O Hf O O Hf O O O O O Hf Hf O O Hf O O Hf O O Hf Hf O O O O O O O O O O O Hf O O O O O O Ga O O O Sm O O Ga O Ga Sm Ga Ga O O Ga O", "tags": "00011000001101010111011001100101111101110100111110001101111001001010101012121222221222212211211211212121112211121121212211221222211121121121112211111111111111111111", "positions_angstrom": [[0.76, 0.581, 6.039], [4.452, 4.374, 8.205], [8.65, 3.185, 6.928], [3.266, 1.023, 13.896], [9.154, 4.369, 10.72], [4.683, 7.5, 6.738], [5.706, 1.906, 6.131], [0.191, 9.733, 6.745], [2.17, 0.05, 5.386], [8.631, 1.666, 6.339], [8.31, 7.204, 10.591], [3.801, 7.637, 10.761], [9.533, 9.768, 7.888], [8.405, 0.673, 16.069], [4.379, 6.017, 6.125], [0.039, 4.197, 11.532], [1.183, 1.844, 6.964], [1.485, 3.468, 13.544], [7.608, 6.176, 17.57], [0.786, 9.917, 13.133], [5.341, 3.475, 5.866], [5.852, 10.218, 9.535], [8.341, 1.855, 12.137], [3.704, 10.429, 7.641], [3.813, 7.754, 8.094], [5.484, 9.467, 12.109], [9.857, 7.61, 10.377], [9.352, 4.511, 7.532], [2.787, 3.875, 6.228], [1.959, 4.652, 14.567], [4.206, 8.718, 5.748], [7.316, 1.005, 14.872], [10.156, 9.997, 9.33], [8.443, 5.747, 11.29], [6.75, 10.143, 14.32], [0.694, 9.65, 11.553], [7.197, 1.58, 5.588], [7.617, 8.519, 11.286], [3.23, 4.354, 9.297], [8.15, 3.155, 11.161], [8.646, 0.603, 7.581], [3.759, 3.74, 10.712], [1.56, 3.396, 7.175], [2.054, 3.38, 8.721], [2.995, 7.381, 9.433], [3.593, 4.634, 14.956], [0.382, 8.863, 10.202], [3.355, 2.202, 11.112], [1.65, 8.294, 9.42], [7.62, 7.162, 7.887], [9.89, 1.242, 5.345], [4.726, 0.668, 8.671], [6.538, 9.899, 11.01], [3.959, 1.657, 12.533], [8.622, 8.436, 7.884], [0.695, 2.889, 12.236], [7.26, 6.878, 9.405], [3.854, 1.304, 9.865], [3.473, 1.986, 15.147], [9.582, 4.357, 9.128], [0.354, 4.46, 6.896], [0.235, 8.28, 16.026], [4.675, 0.869, 5.411], [4.265, 4.461, 6.58], [9.968, 1.805, 12.393], [3.661, 10.243, 6.016], [2.569, 5.813, 9.394], [8.454, 5.859, 7.303], [1.627, 8.604, 13.62], [5.608, 1.663, 7.748], [7.604, 0.594, 11.403], [6.298, 7.531, 7.0], [10.143, 6.424, 17.661], [6.811, 1.137, 23.384], [7.853, 8.272, 19.027], [5.373, 1.136, 21.858], [6.337, 1.308, 17.812], [10.628, 4.631, 21.854], [6.485, 9.885, 21.572], [9.256, 4.63, 23.322], [3.959, 6.391, 21.379], [10.623, 1.135, 21.855], [10.248, 2.967, 17.797], [5.37, 8.137, 21.864], [3.957, 9.889, 21.376], [7.958, 9.884, 22.956], [9.217, 2.876, 21.371], [3.603, 6.415, 19.31], [7.961, 6.384, 22.957], [7.962, 2.881, 22.954], [1.738, 0.684, 13.439], [2.555, 8.232, 19.562], [4.0, 8.141, 23.336], [1.114, 4.64, 17.904], [4.806, 7.748, 16.008], [9.211, 6.386, 21.372], [3.828, 9.839, 19.206], [9.079, 9.863, 19.348], [1.559, 8.136, 23.383], [10.321, 4.716, 19.668], [2.708, 6.386, 22.961], [8.937, 2.9, 19.264], [6.494, 2.884, 21.563], [10.31, 1.194, 19.734], [9.291, 6.783, 14.424], [3.627, 2.87, 19.266], [1.245, 2.883, 21.563], [6.817, 4.632, 23.384], [1.02, 1.36, 17.87], [7.647, 8.25, 16.149], [1.062, 4.673, 15.895], [2.71, 2.883, 22.958], [7.788, 4.679, 19.609], [2.6, 0.987, 19.245], [1.237, 6.385, 21.57], [5.145, 8.218, 19.618], [1.235, 9.887, 21.57], [8.903, 6.352, 19.293], [2.706, 9.887, 22.96], [9.252, 8.136, 23.327], [2.23, 6.446, 17.752], [6.277, 7.903, 17.665], [4.001, 1.136, 23.333], [3.966, 2.882, 21.375], [6.333, 4.612, 18.086], [6.486, 6.386, 21.573], [1.564, 4.633, 23.384], [10.622, 8.136, 21.856], [5.377, 4.633, 21.86], [2.558, 4.655, 19.494], [1.863, 6.119, 13.87], [10.363, 8.057, 19.718], [9.208, 9.886, 21.37], [5.086, 4.482, 19.743], [5.145, 1.147, 19.597], [6.812, 8.135, 23.386], [2.739, 9.448, 17.369], [7.83, 0.883, 19.104], [1.559, 1.139, 23.385], [7.494, 2.966, 17.825], [1.137, 8.133, 18.001], [3.866, 10.054, 14.37], [4.005, 4.634, 23.328], [9.251, 1.13, 23.329], [4.912, 2.9, 17.653], [5.527, 6.817, 13.648], [5.332, 9.924, 17.482], [4.926, 6.014, 15.161], [5.896, 4.649, 15.954], [0.888, 0.848, 16.03], [2.282, 2.967, 17.718], [3.862, 8.116, 12.807], [7.73, 2.005, 13.643], [5.084, 6.278, 17.979], [10.008, -0.286, 15.753], [6.138, 1.76, 15.754], [4.047, 9.433, 16.058], [7.359, 8.206, 13.761], [0.576, 7.301, 14.391], [9.037, 7.044, 16.247], [10.395, 9.906, 17.877], [9.853, 9.844, 13.899], [4.745, 3.151, 15.692], [1.749, 2.184, 11.237]]}, "notes_on_the_results": {"known_limit": "Where our DFT code holds a lanthanide's 4f shell in the core, it uses pslibrary's PAW files with an added f projector. That projector was set by agreement with VASP, so a repeat in VASP isn't wholly independent. "}, "run_times": ["melt and quench of 2 cells with the learned potential PET-MAD, 64 runs (164 atoms): 2,119 to 5,181 s each on 4 vCPUs (AMD EPYC, Intel Xeon).", "r²SCAN relaxation in our DFT code, 128 runs (164 atoms): 123 to 855 s each on 16 vCPUs (AMD EPYC, Intel Xeon).", "HSE06 single point in our DFT code, 4 runs (164 atoms): 440 to 937 s each on 16 vCPUs (AMD EPYC, Intel Xeon)."]}